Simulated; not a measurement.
{"formula": "Hf3Zr5N2", "space_group": "Ibam", "property": "Bader charges", "method": {"name": "r²SCAN, with Bader's analysis of the density", "program": "our DFT code", "known_error": "In our tests on over 100 crystals, our DFT code's and VASP's mean charges of an element differed by 0.01 e in the median, and by about 0.3 e at most, in perchlorates, where our DFT code's match a calculation with all the electrons."}, "notes": ["Sites are numbered by element in the order of the structure's list, and are given only where an element's atoms differ by 0.05 e or more.", "A Bader charge is not an oxidation state: in a salt it's usually smaller, and in an alloy it also counts how the atoms share the space.", "Our own script averages the atoms' charges, and gives any maximum of the density on a bond between two like atoms of a non-metal or metalloid to those atoms.", "Electrons between the atoms, as in an electride, count as an atom's unless the density has a maximum there.", "The values leave out spin–orbit coupling."], "values": {"mean_charges_e": {"Hf": 0.4, "Zr": 0.57, "N": -2.01}, "charges_of_unlike_sites_e": {"Hf1": 1.33, "Hf2": -0.07, "Zr1": 0.08, "Zr2": 0.85, "Zr3": 0.53}, "mean_basin_volumes_Å3": {"Hf": 21.3, "Zr": 19.9, "N": 12.1}}, "structure": {"cell": {"a": 8.707, "b": 13.241, "c": 6.514}, "sites": [["Hf", "4a", 0, 0, 0.25], ["Hf", "8j", 0.2442, 0.3754, 0], ["Zr", "4b", 0.5, 0, 0.25], ["Zr", "8g", 0, 0.2407, 0.25], ["Zr", "8j", 0.2437, 0.6243, 0], ["N", "8j", 0.0032, 0.882, 0]], "relaxed_in": "r²SCAN", "starting_structure": "a calculated one from the Alexandria database"}, "ground_state": {"method": "r²SCAN", "program": "our DFT code", "energy_above_hull_meV_per_atom": 110, "magnetic_order": "none"}, "run_times": {"this_property": ["Our DFT code, r²SCAN single point with Bader charges (20 atoms, 256 k-points): 34 s on 16 vCPUs (AMD EPYC)."]}}